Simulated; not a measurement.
{"formula": "Sr2GaTiO6", "space_group": "Fm-3m", "property": "band gap", "method": {"name": "HSE06, without phonons or spin–orbit coupling", "program": "dft", "known_error": "In our tests HSE06 and r²SCAN disagreed on which magnets are half-metals, as on Co₂MnSi and Co₂FeSi, and we have no test of one spin's gap against measurement."}, "notes": ["HSE06 exaggerates a metal's splitting of the spins, and can make a half-metal of one that really has no such gap, or no moments.", "The calculation keeps the crystal's symmetry, so it could miss a gap that needs orbitals or charges to order, or atoms to pair.", "The remaining notes are on the crystal's structure and ground state.", "r²SCAN can give a metal moments that are too large, or that the real one lacks, and can choose the wrong order."], "caution": "The crystal's structure or ground state is in some doubt; see the notes after the results.", "values": {"band_gap_eV": 0.0, "gap_of_one_spin_eV": 5.29, "sizes_of_the_largest_moments_within_atomic_spheres_μB": {"O": 0.18}}, "structure": {"cell": {"a": 7.812}, "sites": [["Sr", "8c", 0.25, 0.25, 0.25], ["Ga", "4a", 0, 0, 0], ["Ti", "4b", 0.5, 0.5, 0.5], ["O", "24e", 0.2511, 0, 0]], "relaxed_in": "r²SCAN", "starting_structure": "a calculated one from the Alexandria database"}, "ground_state": {"method": "r²SCAN", "program": "dft", "energy_above_hull_meV_per_atom": 69, "band_gap_eV": 0.0, "magnetic_order": "ferromagnetic", "kind_of_order_is_decided_in_this_method": false}, "notes_on_the_results": {"notes": ["It is a half-metal in HSE06: the majority spin has a gap of 5.29 eV, with the Fermi level about 0.5 eV above the gap's lower edge.", "In r²SCAN it isn't a half-metal.", "The remaining notes are on the crystal's structure and ground state.", "The magnetic order is undecided, since the lowest states are too close to rank with confidence.", "The crystal's carriers and moments are those of holes in its anions' p bands. A functional without exact exchange spreads such holes too far, and so can a hybrid on the same symmetric structure. A real crystal would probably trap them, on single anions or in bonds between two, and not be a magnetic metal."]}, "run_times": {"this_property": ["HSE06 single point with band energies (10 atoms, 5×5×5 k-mesh, bands at 4 k-points, spin-polarised): 23 s on 16 vCPUs (AMD EPYC).", "PBEsol+U single point (10 atoms, 3×3×3 k-mesh, spin-polarised): 14 s on 4 vCPUs (Intel Xeon).", "HSE06 single point (10 atoms, 5×5×5 k-mesh, spin-polarised): 15 s on 16 vCPUs (AMD EPYC).", "Together these used 11 vCPU-minutes."]}}